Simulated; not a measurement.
{"formula": "La5PdGa2", "space_group": "Pbam", "property": "optical response and colour of a metal", "method": {"name": "r²SCAN", "program": "dft", "known_error": "In our tests on 21 metals, its reflectance near 633 nm missed the measured one by 4 percentage points in the median, but by 19 to 28 in copper, TiN and AuAl₂, and in an earlier test by 38 in VN."}, "notes": ["The spectrum is that of independent particles, without local fields or spin–orbit coupling. The free electrons' damping isn't calculated, but taken as 0.1 eV. The transitions between bands are smeared by 0.1 eV, and their lifetimes, which would smooth peaks and dips, are left out.", "A reflectance is a flat surface's at normal incidence, and the colour is that of its mirror reflection in daylight. They and ε are means over polarisations. The film is free-standing and has that mean ε, and the sunlight is AM1.5G. The sphere is far smaller than the wavelength, and a value for a range is a mean over photon energy.", "r²SCAN misplaces the f levels of La, so the transitions from or to them are unreliable.", "The lowest plasmon is taken as the first energy at which ε₁ rises through zero with an ε₂ under 2, or under 5 if that zero is sharp. The strongest peak of energy loss can lie far higher. Over 8 eV ε₁ often grazes zero, so the plasmon can be many eV wide, and another zero could have counted. Its energy hasn't been tested against measurement."], "values": {"unscreened_plasma_energy_of_free_electrons_eV": 1.92, "least_unscreened_plasma_energy_over_polarisations_eV": 1.7, "polarisation_of_plasmon_and_onset": "along c", "lowest_plasmon_eV": 11.64, "interband_onset_eV": null, "reflectance_percent": {"450 nm": 55, "550 nm": 59, "633 nm": 59, "650 nm": 59}, "permittivity_at_633_nm": {"ε1": -5.4, "ε2": 20}, "interband_ε2": {"0.5 eV": 78, "0.75 eV": 57, "1 eV": 42, "1.25 eV": 31, "1.5 eV": 25, "2 eV": 19, "3 eV": 7.7, "5 eV": 6.2}, "plasmonic_quality_−ε1/ε2_at_633_nm": 0.27, "colour_CIELAB": {"L*": 81, "a*": -2, "b*": 4, "C*": 4}, "sunlight_absorbed_by_an_opaque_piece_percent": 39, "daylight_through_a_10_nm_film_percent": 25, "width_of_hyperbolic_range_eV": 0.0, "absorption_of_a_small_sphere_in_water_um2_per_um3": {"400 to 700 nm": 22, "700 to 1350 nm": 5.2}, "mean_interband_ε2_from_800_to_2500_nm": 44}, "structure": {"cell": {"a": 7.748, "b": 12.718, "c": 4.862}, "sites": [["La", "2a", 0, 0, 0], ["La", "4g", 0.1461, 0.2892, 0], ["La", "4h", 0.1855, 0.5834, 0.5], ["Pd", "2c", 0, 0.5, 0], ["Ga", "4h", 0.0786, 0.8354, 0.5]], "relaxed_in": "r²SCAN", "starting_structure": "a calculated one from the Alexandria database"}, "ground_state": {"method": "r²SCAN", "program": "dft", "energy_above_hull_meV_per_atom": 44, "magnetic_order": "none"}, "notes_on_the_results": {"notes": ["The free electrons' plasma energy is 1.92 eV (1.9 along a, 1.7 along b and 2.1 along c). The plasmon is given for light polarised along c, where the crystal conducts best. That polarisation's ε₁ first rises through zero at 3.15 eV, but with an ε₂ of 7.3 that is too damped to count as a plasmon. The lowest zero that is sharp, or has little loss, is the plasmon at 11.64 eV.", "Up to 8 eV, the mean ε₂ of the transitions between bands has a local peak of 8.7 at 4.0 eV. For light polarised along c, the ε₂ of the transitions between bands is already over 1 at 0.3 eV, the lowest energy that is looked at, so no onset is given. A clear window, in which it stays under 1 just above the plasmon, is looked for only where the plasmon lies under 5 eV.", "At 633 nm, depending on the polarisation, it reflects 62% along a, 59% along b and 56% along c, a contrast of 6 points.", "The absorption of a small sphere of it in water has no strong, clear peak between 0.5 and 5 eV, but rises to 82 μm² per μm³ by 5 eV. The sphere's plasmon needs ε₁ near −3.5 and a small ε₂.", "From 3.16 eV to 4.31 eV, ε₁ is negative for one polarisation and positive for another, and that is the widest of several such stretches. But to count as hyperbolic it has to be larger in size than ε₂ in both, and no such range is 0.05 eV wide. Within that stretch it comes nearest at 3.60 eV, where ε is −2.3 + 6.6i along a, −0.14 + 6.4i along b and 1.9 + 8.3i along c."]}, "run_times": {"this_property": ["r²SCAN single point with independent-particle optics (16 atoms, 120 k-points, 30-point k-mesh for the optics, 359 bands, k·p interpolation between the k-points): 6.4 min on 4 vCPUs (Intel Xeon)."]}}